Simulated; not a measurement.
{"formula": "YMgNi", "space_group": "Pmma", "property": "plasma frequency and Fermi velocity", "method": {"name": "r²SCAN", "program": "The DFT code and BoltzTraP2 26.3.1", "known_error": "In our tests on 28 metals, its plasma frequencies missed the measured ones by 13% in the median and were mostly too high, most of all in the magnets Fe and FeSn, at 1.7 and 2.6 times the measured."}, "notes": ["BoltzTraP2 interpolated the bands from 700 irreducible k-points. The sums over the Fermi surface are at 300 K, without spin–orbit coupling. The plasma frequency is Drude's, unscreened. All electrons are taken to have one mean free path λ, which isn't calculated. Correlations that make electrons heavier are left out."], "structure": {"cell": {"a": 12.595, "b": 3.92, "c": 7.436}, "sites": [["Y", "2e", 0.25, 0, 0.1416], ["Y", "4i", 0.0444, 0, 0.7726], ["Mg", "2f", 0.25, 0.5, 0.7963], ["Mg", "4j", 0.1288, 0.5, 0.4322], ["Ni", "2e", 0.25, 0, 0.5608], ["Ni", "4j", 0.0888, 0.5, 0.0551]], "relaxed_in": "r²SCAN", "starting_structure": "a calculated one from the Alexandria database"}, "values": {"plasma_frequency_eV": 3.04, "rms_fermi_velocity_1e5_m_per_s": 3.34, "resistivity_times_mean_free_path_1e-16_ohm_m2": 19.5, "lowest_plasma_frequency_eV": 2.22, "highest_plasma_frequency_eV": 3.79, "resistivity_times_mean_free_path_along_best_axis_1e-16_ohm_m2": 12.3, "resistivity_times_mean_free_path_along_worst_axis_1e-16_ohm_m2": 34.0}, "ground_state": {"method": "r²SCAN", "program": "dft", "energy_above_hull_meV_per_atom": 23, "magnetic_order": "none"}, "notes_on_the_results": {"notes": ["The plasma frequency is 3.79 eV along b, 2.91 along a and 2.22 along c, with a root mean square of 3.04. On their own k-mesh, these sums have 0.65 states per eV and atom at the Fermi level.", "The resistivity times λ is 12.3 × 10⁻¹⁶ Ω m² along b, 23.2 along a and 34.0 along c, with a harmonic mean of 19.5.", "The remaining notes are on the crystal's structure and ground state.", "The crystal lies 23 meV per atom above another structure of this formula, one built by analogy in space group Cmcm."]}, "run_times": {"this_property": ["r²SCAN single point with band energies, 7 runs (18 atoms, 120 k-points): from 14 s (bands at 48 k-points) to 1.7 min (bands at 700 k-points) on 16 vCPUs (Intel Xeon), summing to 6.5 min.", "BoltzTraP2, band interpolation and Boltzmann transport, 4 runs (18 atoms, 14 bands): from 3 s (48 irreducible k-points) to 5 s (700 irreducible k-points) on 4 vCPUs (AMD EPYC), summing to 14 s.", "Together these used 1.7 vCPU-hours."]}}